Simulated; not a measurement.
{"formula": "TiV2O6", "space_group": "Cm", "property": "infrared spectrum", "method": {"name": "r²SCAN+U (U = 1.4 eV on Ti and 1 eV on V), from the harmonic vibrations at Γ and the Born charges, with those charges from Berry phases, and with the electronic permittivity in HSE06", "program": "dft", "known_error": "In our tests of r²SCAN on 200 measured infrared and Raman lines of 41 crystals, half of the frequencies were within 1.6% and nine in ten within 7%, soft ones worst, but no intensity was compared with a measurement; none of those tests was on a magnet."}, "notes": ["In our tests HSE06's electronic permittivity was 5% below the measured one in MnO, and 7 to 25% below PBEsol+U's in four oxides.", "By symmetry, the optical modes are 16A′ + 8A″, seen in both Raman and infrared spectra.", "Only a few kinds of bond are examined in naming a mode's motion, so it may also stretch others.", "The magnetic order has less symmetry than the atoms, and the modes are averaged over its domains, so any splitting that it causes is left out.", "The lines are at their harmonic, transverse frequencies. Stability away from Γ wasn't calculated. Intensities are areas, averaged over directions and for a mole of the formula as it's written. A relative one has the largest as 100. Brackets give the direction of the field that is absorbed. Only the main shares of the kinetic energy are given.", "The remaining notes are on the crystal's structure and ground state.", "r²SCAN+U can choose the wrong magnetic order, or give one to a crystal that really has none.", "A U can give moments to a compound with one d electron that really has none, as it does the metal SrVO₃, and VO₂, whose ions really pair."], "values": {"infrared_active_lines": 24, "strongest_line_cm-1": 473, "its_intensity_km_per_mol": 3233, "total_intensity_km_per_mol": 15395, "highest_polar_longitudinal_frequency_cm-1": 934, "lines": [{"frequency_cm-1": 147, "symmetry": "A″ (∥ b)", "relative_intensity": 10, "raman_active": true, "kinetic_energy": "Ti 66%, V 25%"}, {"frequency_cm-1": 157, "symmetry": "A′ (⊥ b)", "relative_intensity": 14, "raman_active": true, "kinetic_energy": "V 52%, Ti 27%, O 21%"}, {"frequency_cm-1": 231, "symmetry": "A′ (⊥ b)", "relative_intensity": 58, "raman_active": true, "kinetic_energy": "O 79%"}, {"frequency_cm-1": 236, "symmetry": "A″ (∥ b)", "relative_intensity": 2, "raman_active": true, "kinetic_energy": "V 84%"}, {"frequency_cm-1": 242, "symmetry": "A″ (∥ b)", "relative_intensity": 8, "raman_active": true, "kinetic_energy": "O 91%"}, {"frequency_cm-1": 270, "symmetry": "A′ (⊥ b)", "relative_intensity": 21, "raman_active": true, "kinetic_energy": "O 45%, Ti 39%, V 16%"}, {"frequency_cm-1": 289, "symmetry": "A′ (⊥ b)", "relative_intensity": 11, "raman_active": true, "kinetic_energy": "O 55%, V 35%"}, {"frequency_cm-1": 308, "symmetry": "A″ (∥ b)", "relative_intensity": 14, "raman_active": true, "kinetic_energy": "O 87%"}, {"frequency_cm-1": 316, "symmetry": "A″ (∥ b)", "relative_intensity": 16, "raman_active": true, "kinetic_energy": "O 87%"}, {"frequency_cm-1": 322, "symmetry": "A′ (⊥ b)", "relative_intensity": 24, "raman_active": true, "kinetic_energy": "O 69%, V 23%"}, {"frequency_cm-1": 349, "symmetry": "A′ (⊥ b)", "relative_intensity": 12, "raman_active": true, "kinetic_energy": "V 56%, O 28%, Ti 16%"}, {"frequency_cm-1": 361, "symmetry": "A′ (⊥ b)", "relative_intensity": 0, "raman_active": true, "kinetic_energy": "O 84%"}, {"frequency_cm-1": 390, "symmetry": "A′ (⊥ b)", "relative_intensity": 30, "raman_active": true, "kinetic_energy": "O 79%, V 20%"}, {"frequency_cm-1": 460, "symmetry": "A′ (⊥ b)", "relative_intensity": 31, "raman_active": true, "kinetic_energy": "O 79%, V 21%", "motion": "stretches V–O"}, {"frequency_cm-1": 473, "symmetry": "A″ (∥ b)", "relative_intensity": 100, "raman_active": true, "kinetic_energy": "O 88%", "motion": "stretches V–O"}, {"frequency_cm-1": 474, "symmetry": "A′ (⊥ b)", "relative_intensity": 2, "raman_active": true, "kinetic_energy": "O 76%"}, {"frequency_cm-1": 493, "symmetry": "A″ (∥ b)", "relative_intensity": 5, "raman_active": true, "kinetic_energy": "O 94%", "motion": "stretches V–O"}, {"frequency_cm-1": 504, "symmetry": "A′ (⊥ b)", "relative_intensity": 23, "raman_active": true, "kinetic_energy": "O 87%", "motion": "stretches V–O"}, {"frequency_cm-1": 524, "symmetry": "A′ (⊥ b)", "relative_intensity": 9, "raman_active": true, "kinetic_energy": "O 90%", "motion": "stretches V–O"}, {"frequency_cm-1": 580, "symmetry": "A′ (⊥ b)", "relative_intensity": 26, "raman_active": true, "kinetic_energy": "O 74%, V 19%", "motion": "stretches V–O"}, {"frequency_cm-1": 642, "symmetry": "A″ (∥ b)", "relative_intensity": 0, "raman_active": true, "kinetic_energy": "O 97%", "motion": "stretches V–O"}, {"frequency_cm-1": 647, "symmetry": "A′ (⊥ b)", "relative_intensity": 25, "raman_active": true, "kinetic_energy": "O 83%", "motion": "stretches V–O"}, {"frequency_cm-1": 757, "symmetry": "A′ (⊥ b)", "relative_intensity": 13, "raman_active": true, "kinetic_energy": "O 93%"}, {"frequency_cm-1": 841, "symmetry": "A′ (⊥ b)", "relative_intensity": 20, "raman_active": true, "kinetic_energy": "O 80%, V 19%", "motion": "stretches V–O"}]}, "structure": {"cell": {"a": 9.202, "b": 3.829, "c": 5.902, "beta": 108.9}, "sites": [["Ti", "2a", 0, 0, 0], ["V", "2a", 0.077, 0, 0.5767], ["V", "2a", 0.726, 0, 0.3418], ["O", "2a", 0.176, 0, 0.8713], ["O", "2a", 0.1883, 0, 0.3442], ["O", "2a", 0.5487, 0, 0.0601], ["O", "2a", 0.59, 0, 0.5251], ["O", "2a", 0.8877, 0, 0.2372], ["O", "2a", 0.8936, 0, 0.6829]], "relaxed_in": "r²SCAN+U (U = 1.4 eV on Ti and 1 eV on V)", "starting_structure": "a calculated one from the Alexandria database"}, "ground_state": {"method": "r²SCAN+U", "program": "dft", "energy_above_hull_meV_per_atom": 91, "magnetic_order": "antiferromagnetic", "kind_of_order_is_decided_in_this_method": false}, "notes_on_the_results": {"notes": ["The Born charges, as means over directions and each element's atoms, are 5.93 for Ti, 4.94 for V and −2.63 for O. A line's dipole needn't follow from the mean Born charges, since their principal values run from 3.86 to 8.00 for Ti, from 2.73 to 7.08 for V and from −6.12 to −0.78 for O."]}, "run_times": {"this_property": ["r²SCAN+U finite-difference Γ-point phonons with their ground state (18 atoms, 140 k-points, spin-polarised): 81 min on 16 vCPUs (AMD EPYC).", "r²SCAN+U single point with Berry-phase polarisation, 55 runs (18 atoms, 288 k-points, spin-polarised): 2.5 to 5.3 min each on 16 vCPUs (AMD EPYC), summing to 3.4 h.", "HSE06 single point (18 atoms, 45 k-points, spin-polarised): 7.6 min on 16 vCPUs (AMD EPYC).", "HSE06 DFPT permittivity and Born charges with their ground state (18 atoms, 45 k-points, 96-point k-mesh for the field's response in a reduced basis, 12-point k-mesh for the exact exchange in that response, spin-polarised): 72 min on 32 vCPUs (AMD EPYC).", "Together these used 116 vCPU-hours."]}}